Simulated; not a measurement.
{"formula": "Sr2Ti2Sb2OF2", "space_group": "I4/mmm", "property": "Bader charges", "method": {"name": "r²SCAN, with Bader's analysis of the density", "program": "our DFT code", "known_error": "In our tests on over 100 crystals, our DFT code's and VASP's mean charges of an element differed by 0.01 e in the median, and by about 0.3 e at most, in perchlorates, where our DFT code's match a calculation with all the electrons."}, "notes": ["A Bader charge is not an oxidation state: in a salt it's usually smaller, and in an alloy it also counts how the atoms share the space.", "Our own script averages the atoms' charges, and gives any maximum of the density on a bond between two like atoms of a non-metal or metalloid to those atoms.", "Electrons between the atoms, as in an electride, count as an atom's unless the density has a maximum there.", "The values leave out spin–orbit coupling.", "The remaining notes are on the crystal's structure and ground state.", "Without a U, r²SCAN can turn an insulating oxide or halide with moments into a metal.", "r²SCAN can give a metal moments that are too large, or that the real one lacks, and can choose the wrong order."], "caution": "The crystal's structure or ground state is in some doubt; see the notes after the results.", "structure": {"cell": {"a": 4.118, "c": 20.982}, "sites": [["Sr", "4e", 0, 0, 0.1838], ["Ti", "4c", 0, 0.5, 0], ["Sb", "4e", 0, 0, 0.4042], ["O", "2a", 0, 0, 0], ["F", "4d", 0, 0.5, 0.25]], "relaxed_in": "r²SCAN", "starting_structure": "a calculated one from the Materials Project"}, "values": {"mean_charges_e": {"Sr": 1.59, "Ti": 1.45, "Sb": -1.47, "O": -1.4, "F": -0.87}, "mean_basin_volumes_Å3": {"Sr": 17.8, "Ti": 10.8, "Sb": 39.5, "O": 13.0, "F": 14.4}}, "ground_state": {"method": "r²SCAN", "program": "our DFT code", "energy_above_hull_meV_per_atom": 0, "magnetic_order": "antiferromagnetic"}, "notes_on_the_results": {"notes": ["The remaining notes are on the crystal's structure and ground state.", "In its magnetic order, a distortion strains the crystal by up to 0.6% and shifts atoms by up to 0.05 Å, which is averaged out in the structure that is given."]}, "run_times": {"this_property": ["Our DFT code, r²SCAN single point with Bader charges (18 atoms, 288 k-points, spin-polarised): 1.7 min on 16 vCPUs (Intel Xeon)."]}}